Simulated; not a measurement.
{"formula": "PdS2", "space_group": "Pbca", "property": "point defect", "of": {"defect": "N on S's site"}, "method": {"name": "HSE06 supercell at one k-point, with the atoms held where r²SCAN+rVV10 left them after a search in PBEsol, and corrected for its size", "program": "VASP 6.6.1, with our DFT code for the band gap and the permittivities, and pydefect 0.10.1 for the correction", "known_error": "Only two deep acceptors' levels were checked, which were 0.06 and 0.13 eV deeper than measured; those tests had no host whose gap r²SCAN closes."}, "notes": ["This method has missed carriers that trap themselves on low-spin Co in its oxides, so it may miss one on Pd here, and a level near a band edge may in truth be deeper.", "Only the nearest neighbours are listed, so longer bonds may be left out."], "caution": "Some of these results are doubtful; see the notes after them.", "values": {"host_band_gap_eV": 0.86, "stable_charges": [0, -1], "transition_levels": [{"charges": "0/-1", "above_valence_band_eV": 0.66, "below_conduction_band_eV": 0.2}]}, "structure": {"cell": {"a": 5.479, "b": 5.562, "c": 7.511}, "sites": [["Pd", "4a", 0, 0, 0], ["S", "8c", 0.1049, 0.1104, 0.4175]], "relaxed_in": "r²SCAN+rVV10", "starting_structure": "a measured one from the Crystallography Open Database"}, "ground_state": {"method": "r²SCAN+rVV10", "program": "our DFT code", "energy_above_hull_meV_per_atom": 0, "magnetic_order": "none"}, "notes_on_the_results": {"notes": ["Charges from +1 to −1 were calculated, in a supercell of 48 atoms whose images lie 10.8 Å apart. There, at one mean-value k-point, away from Γ, VASP relaxed seven defect structures with PBEsol, and then, with r²SCAN+rVV10, the best at each charge that the defect held. A relaxation stops, often at its first step in the second functional, once it is predicted to gain under 4 meV more in the first or 8 meV in the second, and that gain is counted. One that runs out of steps may have up to 50 meV left. The size correction (after Kumagai and Oba) uses a static permittivity of 6.8 to 16.5 by axis. That permittivity may not be converged.", "VASP then ran HSE06 on three of the defect's structures and on the perfect cell, with the atoms held. Those are the states that were stable in r²SCAN or might become so, and the hybrid hasn't tested any other charge. The valence-band top is the perfect cell's highest level, moved by r²SCAN's step from its k-point to the true top, and the gap of 0.9 eV is HSE06's by our DFT code.", "As the Fermi level rises through the gap, the defect's charge goes from 0 to −1. (0/−1) lies 0.66 eV above the valence-band top and 0.20 eV below the conduction-band bottom. No positive state was found to be stable in the gap (though the crossing (+1/0) lies only 0.15 eV inside the valence band).", "Counting from the valence-band top, the study from r²SCAN+rVV10's energies, in the same gap, has (0/−1) at 0.18 eV.", "At a charge of −1, it has 1 S at 1.64 Å and 2 Pd at 2.13 to 2.16 Å, where S had 1 S at 2.09 Å and 2 Pd at 2.33 Å, and lies 0.4 Å off the site. At a charge of 0, with one unpaired electron and 49% of the atoms' spin on one N, it has 1 S at 1.64 Å and 2 Pd at 2.13 Å, where S had 1 S at 2.09 Å and 2 Pd at 2.33 Å, and lies 0.5 Å off the site.", "At a charge of 0, HSE06 leaves a force of 0.7 eV/Å, net of any in the perfect cell, on an atom, so that state might gain up to some tenths of an eV by relaxing.", "The remaining notes are on the crystal's structure and ground state.", "Learned potentials relaxed some other structures of this formula and put them higher, and DFT didn't calculate them, so one may still be lower.", "In r²SCAN+rVV10, a gap as narrow as this crystal's is often half the real one, or less."]}, "run_times": {"this_property": ["Our DFT code, r²SCAN single point, 2 runs (12 atoms): 6 s (36 k-points) and 14 s (200 k-points) on 4 vCPUs (Intel Xeon).", "Our DFT code, r²SCAN single point with band energies, 3 runs (12 atoms, 96 k-points): from 10 s (bands at 4 k-points) to 24 s (bands at 117 k-points) on 4 vCPUs (Intel Xeon 6975P-C), summing to 47 s.", "Our DFT code, r²SCAN single point with band energies (12 atoms, 96 k-points, bands at 16 k-points): 3 s on one H100 GPU.", "Our DFT code, HSE06 single point with band energies (12 atoms, 64 k-points, bands at 4 k-points): 50 s on 16 vCPUs (AMD EPYC).", "Our DFT code, HSE06 single point (12 atoms, 64 k-points): 26 s on 16 vCPUs (AMD EPYC).", "Our DFT code, r²SCAN DFPT Γ-point phonons, permittivity and Born charges with their ground state (12 atoms, 96 k-points, further k-points of its own for the field's response): 5 s on one H100 GPU.", "pydefect, finite-size charge corrections, 9 runs: 2 s each on 4 vCPUs, summing to 18 s.", "Its runs, timed or not, include those on the perfect crystal, and the semilocal search for the defect's structures."]}}